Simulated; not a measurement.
{"formula": "La3Ir4Ga2", "space_group": "C2/m", "property": "orbital make-up of the electronic states", "method": {"name": "r²SCAN, with Löwdin's projections of the states", "program": "our DFT code", "known_error": "In our tests on 61 crystals, our DFT code and VASP agreed within 0.05 eV on a centre and 1 point on a share nine times in ten, but another choice of orbitals often changes a share by 10 to 60% of itself, and typically moves a centre by 0.1 eV, or by 0.3 for an early metal's d and 0.7 for a metal's p."}, "notes": ["Our DFT code projects the states on free atoms' orbitals, made orthogonal by Löwdin's method, and our own script averages over energy, so counts and shares are approximate.", "A shell's centre is the mean energy of the middle 80% of its filled states, over all its element's atoms, and its marks are the means around their 10% and 90% points. Its count includes its share of the bonds, so a formally empty shell has one too.", "Energies are from the Fermi level, and states are counted down to −12 eV, or −17 for La 5d, Ga 4s and Ga 4p. A shell may have gaps between its marks, so its centre is a mean and needn't be a level. Weight in a distant band can pull a mark far out, and the centre too.", "Densities of states are of both spins, and are converged to about 5%, except beside narrow peaks and in dips. Those at the Fermi level are averaged over about 0.1 eV, so beside a steep edge they take in its tail.", "The rest of the states lies in shells that aren't named, such as most elements' outer s, or in no orbital, as between the atoms. Most metals' empty p shells aren't projected on, so their neighbours' counts and shares take in part of that weight.", "The d shell of La is wide enough to take in part of the neighbours' states, so its weight in the filled states and at the Fermi level can be too high.", "The f shell of La is empty in the free atom, so its count is mixed in from other states, and its weight in the filled states and at the Fermi level depends much on the projection.", "These states are calculated without spin–orbit coupling, which would split Ir 5d."], "values": {"filled_shells": {"La 5d": {"electrons_per_atom": 2.1, "centre_eV": -2.58, "lower_mark_eV": -5.8, "upper_mark_eV": -0.5}, "La 4f": {"electrons_per_atom": 0.2, "centre_eV": -1.85, "lower_mark_eV": -3.8, "upper_mark_eV": -0.4}, "Ir 5d": {"electrons_per_atom": 8.0, "centre_eV": -2.49, "lower_mark_eV": -4.3, "upper_mark_eV": -0.9}, "Ga 4s": {"electrons_per_atom": 1.2, "centre_eV": -7.17, "lower_mark_eV": -8.5, "upper_mark_eV": -2.5}, "Ga 4p": {"electrons_per_atom": 2.1, "centre_eV": -3.27, "lower_mark_eV": -5.7, "upper_mark_eV": -0.5}}, "states_at_the_fermi_level_per_eV_per_atom": 0.58, "mean_states_per_eV_per_atom_in_ranges_from_the_fermi_level": {"−1.5 to 0 eV": 0.88, "−0.3 to 0 eV": 0.63, "0 to 0.3 eV": 0.59, "0 to 1.5 eV": 0.64}, "shares_at_the_fermi_level_percent": {"Ir 5d": 33, "La 5d": 30, "Ga 4p": 19, "La 4f": 4, "Ga 4s": 2, "the rest": 12}, "states_at_the_fermi_level_per_eV_per_atom_of_its_element": {"La 5d": 0.53, "La 4f": 0.065, "Ir 5d": 0.44, "Ga 4s": 0.046, "Ga 4p": 0.49}}, "structure": {"cell": {"a": 10.581, "b": 4.238, "c": 8.746, "beta": 99.03}, "sites": [["La", "2a", 0, 0, 0], ["La", "4i", 0.3799, 0, 0.6208], ["Ir", "4i", 0.0925, 0, 0.6343], ["Ir", "4i", 0.2783, 0, 0.911], ["Ga", "4i", 0.3179, 0, 0.215]], "relaxed_in": "r²SCAN", "starting_structure": "a calculated one from the Open Quantum Materials Database"}, "ground_state": {"method": "r²SCAN", "program": "our DFT code", "energy_above_hull_meV_per_atom": 78, "magnetic_order": "none"}, "notes_on_the_results": {"notes": ["Within 1.5 eV of the Fermi level the density of states, per eV and atom and averaged over about 0.1 eV, is highest (1.18) at −0.90 eV. Within 1.5 eV of the Fermi level it is lowest (0.55) at +0.45 eV."]}, "run_times": {"this_property": ["Our DFT code, r²SCAN single point with density of states (9 atoms, 324 k-points, 2,312-point k-mesh for the density of states): 88 s on 16 vCPUs (Intel Xeon)."]}}